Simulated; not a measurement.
{"material": "amorphous Ti₇₀Te₃₀ oxide", "family": "optical oxide films and glasses", "design": {"base": "Ti", "second": "Te", "second_percent": 30, "third": null, "third_percent": 0, "fourth": null, "fourth_percent": 0}, "nominal_atomic_percent": {"O": 66.67, "Te": 10.0, "Ti": 23.33}, "method": "One cell of this glass, which learned potentials quenched from the melt and DFT then relaxed. One cell's values scatter about the glass's. Springs kept the hot anions from pairing. So fast a quench leaves more disorder than a real glass has, and the composition may really crystallise or unmix. VASP then calculated the cells in r²SCAN+rVV10 at one k-point, without spin. A cell counts as relaxed if no force is over 0.15 eV/Å. A learned potential proposes how the ions follow a strain or a field, and directions in which it slides are pinned. That can leave one cell's modulus a fifth too high. The moduli are Voigt's averages, an upper bound. Neighbours are counted within 1.32 times the cation's usual distance to its three nearest anions, and their means are over the cations. The mean bond length averages each kind of bond's median. The formation energy is from the elements' crystals and molecules, whose runs had their own cutoff and k-meshes, with no correction. The electrons' responses are plain r²SCAN's. The spectrum is of independent electrons on a finer mesh, with the empty bands raised by HSE06's shift. Tauc's line is fitted where α is 30,000 to 200,000 per cm, and no gap is given where it ends well below the cells' lowest transitions. The index is at 633 nm, from ε∞ in a finite field, with that spectrum's dispersion.", "check_against_measurements": {"summary": "Against measurements on dense films and bulk glasses of oxides and oxynitrides, this method's mean error, and its root-mean-square error in a change, were: density 1% low and 5% (45 cases); Young's modulus 18% low and 21% (29 cases); index 1% high and 3% (34 cases); dielectric constant κ 3% low and 37% (76 cases); Tauc gap 13% low and 23% (31 cases, and 1 with no value). Over amorphous materials of all sorts, they were 1% high and 2% for 50 bond lengths, and 1% high and 13% for 53 coordination numbers. No formation energy or thermal conductivity was compared.", "properties": {"density": {"bar": "met", "least_change_taken_as_resolved": "12%"}, "Young's modulus": {"bar": "missed, with an error in a change of 21% (23% among films), against a bar of 11% and 64% for predicting no change", "least_change_taken_as_resolved": "26%"}, "refractive index": {"bar": "missed, with an error in a change of 4.1% among films, against a bar of 3.5% and 19% for predicting no change", "least_change_taken_as_resolved": "7%"}, "dielectric constant κ": {"bar": "missed, with an error in a change of 37% (45% among films), against a bar of 15% and 90% for predicting no change", "least_change_taken_as_resolved": "57%"}, "Tauc gap": {"bar": "missed, with an error in a change of 23%, against a bar of 9% and 39% for predicting no change", "least_change_taken_as_resolved": "26%"}, "mean bond length": {"bar": "missed, with an error in a change of 2.7% among films, against a bar of 2% and 22% for predicting no change", "least_change_taken_as_resolved": "4%"}, "mean coordination number": {"bar": "missed, with an error in a change of 13% (15% among films), against a bar of 10% and 69% for predicting no change", "least_change_taken_as_resolved": "17%"}}}, "atoms_in_the_cell": {"O": 66, "Te": 10, "Ti": 23}, "density_g_per_cm3": 4.399, "youngs_modulus_gpa": 68.898, "mean_coordination": 4.97, "mean_bond_length_angstrom": 1.936, "formation_energy_ev_per_atom": -2.6, "static_dielectric_constant": 24.485, "refractive_index": 2.294, "tauc_gap_ev": 3.574, "bulk_modulus_gpa": 52.768, "shear_modulus_gpa": 26.863, "electronic_dielectric_constant": 4.939, "hse06_gap_between_levels_at_gamma_ev": 3.732, "failures": [], "structure_from_the_learned_potential": {"cubic_cell_side_angstrom": 10.855, "positions_angstrom": {"O": [[7.145, 4.922, 0.452], [10.433, 3.932, 3.934], [8.426, 5.853, 3.557], [4.434, 5.081, 2.853], [10.505, 8.034, 10.77], [10.789, 5.161, 9.311], [3.243, 8.728, 7.729], [0.075, 10.593, 4.907], [2.451, 4.357, 4.642], [9.475, 7.577, 5.163], [1.362, 2.682, 10.537], [3.67, 1.382, 6.17], [1.92, 3.744, 7.571], [8.745, 10.122, 6.167], [1.436, 7.07, 9.043], [0.594, 6.054, 3.562], [4.56, 2.084, 3.347], [2.984, 8.745, 10.377], [6.64, 8.618, 10.321], [1.27, 2.15, 5.173], [6.182, 5.209, 4.626], [9.824, 9.266, 8.52], [3.476, 10.552, 3.039], [0.907, 8.53, 6.981], [3.965, 2.615, 0.685], [9.86, 5.411, 0.996], [9.661, 8.252, 2.788], [1.964, 4.788, 1.82], [7.903, 3.272, 2.495], [10.614, 0.505, 10.204], [4.888, 9.203, 1.47], [1.215, 8.376, 4.688], [8.678, 9.518, 0.634], [7.874, 10.532, 9.147], [3.106, 7.246, 1.816], [6.52, 0.278, 0.648], [8.642, 4.457, 5.641], [9.123, 1.511, 4.071], [3.163, 0.237, 8.631], [5.768, 10.65, 7.352], [6.163, 1.884, 9.204], [6.804, 2.574, 5.112], [3.255, 6.983, 4.412], [6.859, 8.098, 5.088], [10.484, 0.138, 2.019], [2.456, 6.256, 6.809], [2.875, 4.817, 10.252], [1.324, 8.808, 1.982], [8.555, 2.974, 10.272], [4.765, 4.06, 8.791], [1.753, 2.242, 2.461], [2.361, 0.278, 0.845], [4.431, 3.647, 5.695], [6.258, 6.206, 8.709], [3.703, 9.424, 5.532], [8.739, 1.817, 7.884], [0.201, 0.578, 7.41], [7.07, 8.393, 7.553], [8.402, 6.875, 9.872], [10.754, 5.589, 6.477], [7.316, 9.508, 3.039], [5.812, 10.826, 4.81], [4.945, 6.555, 6.406], [7.134, 7.377, 1.721], [10.07, 2.517, 1.404], [4.883, 6.219, 10.831]], "Te": [[4.777, 9.456, 3.908], [0.441, 6.206, 10.806], [8.817, 1.3, 2.264], [10.417, 1.407, 5.671], [1.703, 9.003, 8.881], [3.175, 2.936, 9.796], [7.582, 3.049, 8.664], [6.069, 10.817, 9.664], [6.802, 6.666, 6.748], [4.331, 5.891, 8.969]], "Ti": [[6.843, 6.634, 10.816], [7.561, 4.062, 4.286], [1.244, 3.975, 3.306], [2.553, 7.873, 6.044], [3.575, 5.543, 1.369], [3.919, 10.631, 7.167], [9.929, 5.583, 4.788], [3.326, 1.5, 2.081], [6.768, 9.342, 1.325], [4.35, 5.32, 4.704], [10.456, 9.015, 5.766], [0.684, 1.373, 0.677], [1.054, 5.461, 7.757], [5.174, 1.918, 4.99], [8.619, 8.667, 9.797], [8.651, 4.079, 0.944], [9.747, 0.28, 8.626], [2.628, 3.048, 6.057], [8.047, 7.68, 3.462], [10.352, 9.188, 1.499], [7.052, 9.709, 6.21], [1.744, 7.367, 3.272], [3.05, 9.276, 1.194]]}}, "structure_relaxed_by_dft": {"cubic_cell_side_angstrom": 10.902, "positions_angstrom": {"O": [[7.207, 4.933, 0.39], [10.514, 3.962, 3.952], [8.466, 5.886, 3.537], [4.474, 5.159, 2.902], [10.567, 8.027, 10.806], [10.826, 5.223, 9.305], [3.19, 8.819, 7.738], [0.098, 10.676, 4.969], [2.476, 4.393, 4.668], [9.49, 7.616, 5.141], [1.4, 2.657, 10.598], [3.711, 1.42, 6.208], [1.95, 3.814, 7.577], [8.784, 10.141, 6.178], [1.452, 7.11, 9.061], [0.595, 6.086, 3.558], [4.518, 2.07, 3.373], [2.964, 8.786, 10.411], [6.658, 8.657, 10.358], [1.287, 2.169, 5.217], [6.207, 5.279, 4.683], [9.877, 9.345, 8.595], [3.473, 10.55, 3.049], [0.85, 8.571, 6.999], [3.991, 2.494, 0.677], [9.926, 5.4, 0.955], [9.7, 8.289, 2.778], [2.036, 4.813, 1.862], [7.954, 3.303, 2.499], [10.65, 0.514, 10.271], [4.903, 9.255, 1.454], [1.193, 8.418, 4.685], [8.723, 9.52, 0.626], [7.9, 10.566, 9.196], [3.134, 7.29, 1.837], [6.589, 0.241, 0.635], [8.67, 4.476, 5.611], [9.231, 1.519, 4.071], [3.257, 0.271, 8.69], [5.781, 10.648, 7.386], [6.205, 1.847, 9.257], [6.824, 2.6, 5.051], [3.258, 7.053, 4.43], [6.883, 8.131, 5.14], [10.508, 0.117, 2.011], [2.435, 6.328, 6.803], [2.951, 4.788, 10.354], [1.32, 8.824, 1.986], [8.569, 2.913, 10.354], [4.851, 4.071, 8.88], [1.746, 2.242, 2.478], [2.319, 0.241, 0.886], [4.465, 3.682, 5.702], [6.253, 6.269, 8.746], [3.695, 9.484, 5.537], [8.753, 1.832, 7.941], [0.185, 0.614, 7.469], [7.151, 8.417, 7.605], [8.433, 6.918, 9.905], [10.79, 5.621, 6.467], [7.333, 9.514, 3.056], [5.807, 10.878, 4.83], [4.952, 6.616, 6.438], [7.184, 7.403, 1.709], [10.112, 2.51, 1.431], [4.919, 6.249, 10.89]], "Te": [[4.784, 9.503, 3.95], [0.438, 6.217, 10.825], [8.868, 1.303, 2.29], [10.485, 1.436, 5.718], [1.684, 9.019, 8.928], [3.202, 2.914, 9.876], [7.597, 3.039, 8.756], [6.096, 10.83, 9.714], [6.803, 6.705, 6.806], [4.355, 5.872, 9.052]], "Ti": [[6.894, 6.678, 10.864], [7.559, 4.127, 4.267], [1.284, 3.988, 3.323], [2.516, 7.951, 6.055], [3.628, 5.588, 1.404], [3.933, 10.703, 7.198], [9.961, 5.594, 4.772], [3.303, 1.457, 2.105], [6.781, 9.367, 1.33], [4.366, 5.388, 4.766], [10.498, 9.058, 5.743], [0.673, 1.368, 0.702], [1.047, 5.508, 7.747], [5.19, 1.939, 5.0], [8.643, 8.722, 9.819], [8.68, 4.083, 0.941], [9.777, 0.309, 8.69], [2.657, 3.081, 6.08], [8.103, 7.733, 3.498], [10.4, 9.208, 1.479], [7.087, 9.726, 6.251], [1.748, 7.396, 3.274], [3.06, 9.295, 1.198]]}}, "run_times": ["melt and quench on the learned potential PET-MAD-S 1.6 (with VASP's single points, to correct its pressure), 6 runs (99 to 102 atoms): 6,996 to 9,046 s each on 4 vCPUs (AMD EPYC).", "r²SCAN+rVV10 relaxation in VASP, 6 runs (99 to 102 atoms): 595 to 2,815 s each on 16 vCPUs (AMD EPYC).", "r²SCAN response to a field in VASP, 4 runs (99 to 102 atoms): 1,935 to 2,440 s each on 16 vCPUs (AMD EPYC).", "r²SCAN+rVV10 force constants in VASP, 4 runs (99 to 102 atoms): 600 to 779 s each on 16 vCPUs (AMD EPYC, Intel Xeon).", "r²SCAN+rVV10 elastic constants in VASP, 6 runs (99 to 102 atoms): 1,036 to 1,884 s each on 16 vCPUs (AMD EPYC, Intel Xeon).", "HSE06 levels in VASP, 4 runs (99 to 102 atoms): 257 to 500 s each on 16 vCPUs (AMD EPYC, Intel Xeon).", "r²SCAN optical spectrum in VASP, 4 runs (99 to 102 atoms): 599 to 1,677 s each on 16 vCPUs (AMD EPYC, Intel Xeon)."]}